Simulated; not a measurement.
{"material": "amorphous Si₆₃Ba₃₇ oxynitride with 51% N", "nominal_atomic_percent": {"Ba": 16.1, "N": 28.81, "O": 27.68, "Si": 27.41}, "how_its_cells_were_made": "The learned potential PET-MAD-S 1.6 cooled 6 melts of about 100 atoms (starting temperature 3600 to 4300 K) at 80 to 94 K/ps, with its pressure corrected to DFT's, to 45% of their starting temperature, and then to 300 K in a few ps. VASP, in r²SCAN+rVV10 without spin, then relaxed each glass's atoms and volume at 0 K. Springs kept the hot anions from pairing. So fast a quench leaves more disorder than a real glass has, and the composition may really crystallise or unmix.", "cell": "Number 2 of 6. One cell's values scatter about the glass's.", "atoms_in_the_cell": {"Ba": 17, "N": 30, "O": 28, "Si": 28}, "structure": {"method": "A learned potential's quench, last relaxed in r²SCAN+rVV10 by our DFT code.", "cubic_cell_side_angstrom": 11.721, "positions_angstrom": {"Ba": [[4.87, 2.51, 10.9], [8.66, 3.57, 9.6], [8.78, 4.78, 5.74], [11.32, 7.01, 2.28], [11.36, 6.28, 9.64], [6.36, 11.16, 1.92], [7.36, 7.6, 3.08], [3.81, 5.42, 5.82], [3.07, 8.43, 3.07], [5.6, 11.27, 8.12], [5.32, 6.76, 9.83], [4.77, 1.96, 4.78], [11.52, 9.99, 11.34], [1.82, 10.82, 6.18], [9.8, 11.11, 7.87], [11.64, 7.95, 6.32], [1.57, 0.67, 2.12]], "N": [[6.5, 5.36, 2.0], [8.59, 3.66, 0.93], [7.06, 8.84, 8.99], [3.26, 1.06, 8.77], [2.93, 10.55, 10.5], [0.32, 3.44, 5.61], [6.6, 11.58, 5.24], [8.59, 6.65, 9.85], [10.06, 1.22, 10.26], [10.81, 1.84, 1.18], [5.94, 2.58, 1.8], [4.2, 4.38, 3.29], [1.08, 10.71, 8.79], [7.36, 2.58, 4.92], [5.06, 7.35, 7.11], [1.23, 1.33, 10.64], [7.39, 1.43, 11.45], [2.27, 2.53, 3.7], [4.49, 10.0, 6.05], [1.45, 8.1, 10.02], [0.24, 3.6, 10.9], [0.5, 0.77, 4.68], [1.72, 5.35, 3.86], [3.76, 8.09, 11.66], [8.38, 1.32, 2.41], [11.24, 4.63, 1.5], [1.43, 3.11, 8.25], [9.35, 1.09, 5.07], [10.6, 11.26, 2.95], [10.65, 10.34, 5.42]], "O": [[2.63, 8.01, 5.92], [8.51, 6.35, 0.8], [9.67, 8.64, 3.35], [1.0, 5.47, 6.71], [7.82, 6.87, 7.3], [5.66, 10.1, 11.05], [10.92, 5.95, 4.86], [9.69, 3.34, 3.38], [7.75, 1.11, 7.41], [2.91, 3.78, 10.38], [6.62, 6.23, 5.15], [3.35, 9.09, 8.25], [6.7, 4.69, 11.05], [3.91, 10.59, 1.32], [1.45, 6.05, 0.06], [1.35, 8.49, 1.03], [10.62, 4.28, 7.9], [2.15, 3.89, 1.42], [9.81, 8.46, 8.18], [5.63, 9.51, 3.6], [2.39, 1.67, 6.22], [4.17, 3.2, 7.25], [0.59, 9.12, 3.73], [6.96, 8.83, 5.71], [8.09, 10.94, 10.12], [10.35, 7.87, 11.56], [7.79, 8.7, 11.66], [9.28, 11.32, 0.59]], "Si": [[7.52, 5.02, 0.72], [0.89, 4.54, 0.57], [10.14, 3.46, 1.75], [10.69, 0.15, 4.67], [2.1, 0.15, 9.64], [0.55, 5.07, 5.02], [5.93, 10.03, 5.14], [8.84, 7.41, 11.33], [7.69, 1.06, 5.79], [6.55, 7.35, 6.33], [5.53, 4.11, 2.38], [3.92, 8.56, 6.77], [8.7, 0.49, 11.0], [2.17, 9.45, 9.33], [4.01, 9.79, 11.62], [11.33, 1.92, 11.17], [2.09, 7.66, 11.55], [7.13, 9.6, 10.45], [2.54, 4.08, 3.05], [10.77, 9.7, 3.81], [2.9, 2.31, 7.67], [8.65, 2.16, 3.91], [8.37, 7.78, 8.6], [9.81, 0.53, 1.85], [7.52, 2.29, 1.18], [0.35, 3.98, 7.25], [1.29, 2.17, 5.01], [1.59, 3.0, 9.98]]}}, "density": {"method": "The volume that VASP's r²SCAN+rVV10 gave after the learned potential's quench.", "known_error": "It was 4% from the measured density (root mean square) in 45 oxide glasses and dense films.", "g_per_cm3": 4.11}, "thermal_conductivity": {"method": "Calculated by the harmonic theory of Allen and Feldman, in r²SCAN+rVV10 without spin, by our plane-wave PAW DFT code. That relaxed the cell's atoms again at its volume, to 0.003 eV/Å, and found its force constants by perturbation theory, at 500 eV and Γ. They were interpolated to 4×4×4 wavevectors, with the long-ranged forces of the Born charges. A mode's diffusivity sums its couplings to the others by the heat flux, and we gave that sum's delta function a Gaussian's standard deviation of 1.3 meV, which is four spacings of the lower half of the modes. The modes have Bose–Einstein statistics, and the structure is frozen at every temperature. Anharmonicity, the long free paths of sound waves, any electrons' heat and a film's interfaces are left out.", "known_error": "It usually reads low, and it failed its check on films. For about 55 bulk oxide glasses at room temperature, it gave a median 0.8 of the measured value, and 0.65 to 1.1 for eight in ten. About a quarter of those were measured as diffusivities, which we multiplied by our own heat capacities. For 19 oxide and nitride films the median was 0.8 too, but that range was 0.5 to 1.6, and it predicted the changes between one laboratory's films no better than assuming none. In–Zn and In–Ga–Zn oxides read 0.45 to 0.75, and no oxide of Hf or Zr could be checked. Other temperatures are nearly unchecked, and the cold values can be much lower still, as Si₃N₄'s was at 100 K.", "at_300_k_w_per_m_k": 0.569, "along_x_y_and_z_at_300_k_w_per_m_k": [0.563, 0.569, 0.575], "by_temperature_w_per_m_k": {"100 K": 0.291, "150 K": 0.393, "200 K": 0.469, "250 K": 0.526, "300 K": 0.569, "400 K": 0.627, "500 K": 0.663, "600 K": 0.685}}, "dielectric_response": {"method": "Perturbation theory in r²SCAN+rVV10 by our DFT code, on a shifted 2×2×2 mesh, with the ions' part from the harmonic modes at Γ. One soft mode can dominate that part in a cell.", "known_error": "These weren't themselves checked against measurements. In 356 oxide cells both constants were a median 2% above those of a method in VASP, whose static constant erred by about 25% against measured oxides. That one was 1.6 to 1.8 times too high for five of nine films with much La or Zr, and only 0.4 to 0.6 of the four highest measured constants, those of Nb₂O₅, SrTa₂O₆, LaLuO₃ and a bismuth borate.", "electronic_dielectric_constant": 3.44, "static_dielectric_constant": 13.4, "mean_born_charges_e": {"Ba": 2.66, "N": -2.36, "O": -2.06, "Si": 2.97}}, "run_times": ["r²SCAN+rVV10 relaxation, perturbation theory with a field and Allen–Feldman sums in our DFT code (103 atoms): 491 s on 16 vCPUs (AMD EPYC)."]}